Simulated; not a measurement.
{"formula": "Sr3CuMnO6", "space_group": "C2/c", "property": "altermagnetism and spin splitting", "method": {"name": "r²SCAN+U (U = 3 eV on Cu and 1.7 eV on Mn)", "program": "dft", "known_error": "Its classing of a given order agreed with a second analysis for all 137 antiferromagnets in our tests, and r²SCAN overstated the largest splitting by 40% in the one metal that we set against photoemission (Yang et al., arXiv:2405.12575)."}, "notes": ["These values belong to the calculated collinear order, which may well not be the real one, and another order would have others.", "In the calculated order, spins are opposed in half of the Cu–Mn pairs at 2.77 Å. The real crystal's pattern can be another.", "A mean splitting is over a k-mesh with points where symmetry allows no splitting, which in our tests made it typically 5% too low, and can hide most of a small one.", "The remaining notes are on the crystal's structure and ground state.", "In our tests on ten oxides and oxychlorides of divalent Cu, the gap in r²SCAN with a U missed measured ones by 0.4 eV on average, and was from 1.0 too narrow to 0.4 too wide.", "r²SCAN+U can choose the wrong magnetic order, or give one to a crystal that really has none.", "Where Cu is beyond divalent, the gap and the moments can be false: r²SCAN with a U gave both to LaCuO₃, whose films are paramagnetic metals (Wang et al., arXiv:2504.07369, 2025)."], "structure": {"cell": {"a": 9.092, "b": 9.638, "c": 6.638, "beta": 93.47}, "sites": [["Sr", "4e", 0, 0.1024, 0.25], ["Sr", "8f", 0.1845, 0.4265, 0.3804], ["Cu", "4e", 0, 0.7032, 0.25], ["Mn", "4c", 0.25, 0.25, 0], ["O", "8f", 0.0625, 0.3364, 0.0398], ["O", "8f", 0.147, 0.0825, 0.9273], ["O", "8f", 0.2171, 0.312, 0.7233]], "relaxed_in": "r²SCAN+U (U = 3 eV on Cu and 1.7 eV on Mn)", "starting_structure": "a calculated one from the Open Quantum Materials Database"}, "values": {"is_altermagnet": true, "largest_spin_moment_within_a_sphere_μB": 2.62, "wave_type": "d", "mean_splitting_in_the_top_1_eV_of_filled_states_eV": 0.021, "mean_splitting_in_the_bottom_1_eV_of_empty_states_eV": 0.027, "largest_splitting_in_those_filled_states_eV": 0.123, "is_clearly_below_other_sorts_of_order": false, "best_other_order_less_best_altermagnet_meV_per_magnetic_atom": 0.2}, "ground_state": {"method": "r²SCAN+U", "program": "dft", "energy_above_hull_meV_per_atom": 12, "magnetic_order": "antiferromagnetic"}, "notes_on_the_results": {"notes": ["It is an altermagnet, of d-wave type. No translation or inversion takes one spin's atoms to the other's, but a glide reflection does. So the two spins' bands are split, with a sign that changes across two surfaces through Γ. Of the orders that were searched, the best that isn't an altermagnet lies within 0.5 meV per Cu or Mn atom of it, which is too close to rank. That compares the best order of each sort on the structure and k-points of the search's rougher runs, and so leaves out what each gains by relaxing. An order that alternates from cell to cell is no altermagnet. For each of the 5 distinct ways to double the cell, the one that is most like this order was also run, with no atom moved from this order's own relaxed structure. The lowest of those, which alternates across the (1 1 −1) planes, lies within 0.5 meV per Cu or Mn atom of it, which is too close to rank. The energy that is given for the best other order counts the lowest of the doubled cells too.", "The splittings leave out spin–orbit coupling, and are between each band and the same band of the other spin at its k-point. The largest splitting found in the top 1 eV of the filled states is 0.12 eV, between −0.44 and −0.31 eV from the valence top, at a point near k = (0.2, 0.67, −0.2). Bands are paired in order of energy, which understates a splitting where they cross. Here k is in the reciprocal axes of the conventional cell."]}, "run_times": {"this_property": ["r²SCAN+U single point, 6 runs (spin-polarised): from 55 s (22 atoms, 96 k-points) to 2.7 min (44 atoms, 48 k-points) on 16 vCPUs, summing to 9.7 min."]}}